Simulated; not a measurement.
{"formula": "CaAl2As2O7", "space_group": "R32", "property": "lattice thermal conductivity", "of": {"temperature_K": 300}, "method": {"name": "the phonons' Boltzmann equation with three-phonon, four-phonon and isotope scattering, and wave-like tunnelling between branches, on forces from r²SCAN", "program": "The DFT code, phono3py 4.13 and FourPhonon 1.3, with our own scripts for the force constants", "known_error": "In our test of r²SCAN near 300 K on 44 crystals that are bonded in three dimensions, it lay typically 13% above single crystals' measured values and 50% above polycrystals', and one in ten was off by a factor of 2."}, "notes": ["The crystal is taken as perfectly ordered, and any mixing of its elements on one kind of site, as in a solid solution, would usually lower the conductivity, and greatly if their masses differ widely.", "The conductivity is a mean over directions, for the perfect lattice as it is at 0 K, whether or not that survives to this temperature.", "The force constants were fitted to the forces in 118 randomly displaced supercells, with Born charges found by perturbation theory with r²SCAN.", "The strongest bonds set the cubic forces' share, which says little of a loosely held atom.", "The carriers' medians are weighted by the heat that each mode carries, and that of the free path needn't be the product of the other two. These medians follow whichever modes still carry the heat, so more scattering can raise them.", "Branches are counted from the lowest at each wavevector.", "The phonons' mesh has 729 wavevectors, and a listed mode's share of the heat is that of all its equivalent wavevectors together. The modes nearest Γ also stand for the longer waves that the mesh misses, so their shares, and those of the lowest frequencies, depend on the mesh.", "Tunnelling between branches is in the conductivity, and is left out of the shares of the heat and of the medians.", "The grains' walls are taken to scatter every phonon. The values by axis within one grain have the bulk crystal's tunnelling.", "An element's sites are numbered in the order in which the structure lists them.", "Wavevectors q are in the reciprocal axes of the conventional cell.", "The remaining notes are on the crystal's structure and ground state.", "The gap in r²SCAN is typically 20 to 30% too narrow, by our tests."], "structure": {"cell": {"a": 5.112, "c": 22.973}, "sites": [["Ca", "3a", 0, 0, 0], ["Al", "6c", 0, 0, 0.4262], ["As", "6c", 0, 0, 0.2293], ["O", "3b", 0, 0, 0.5], ["O", "18f", 0.0134, 0.3859, 0.9352]], "relaxed_in": "r²SCAN", "starting_structure": "a calculated one from the Open Quantum Materials Database"}, "values": {"conductivity_W_per_m_K": 5.7, "conductivity_by_axis_W_per_m_K": {"a": 6.3, "b": 6.3, "c": 4.6}, "isotopically_pure_conductivity_W_per_m_K": 5.7, "conductivity_in_100_nm_grains_W_per_m_K": 4.2, "conductivity_by_axis_within_one_100_nm_grain_W_per_m_K": {"a": 4.7, "b": 4.7, "c": 3.4}, "frequency_below_which_heat_is_carried_in_100_nm_grains_cm-1": {"50%": 79, "90%": 183}, "percent_of_heat_by_the_lowest_three_branches_in_100_nm_grains": 58, "lattice_thermal_diffusivity_mm2_per_s": 2.8, "isochoric_heat_capacity_MJ_per_m3_K": 2.06, "heat_carriers": {"median_free_path_nm": 23, "median_speed_km_per_s": 3.1, "median_lifetime_ps": 7.1, "percent_of_heat_capacity_that_carries_half_the_heat": 1.8}, "frequency_below_which_heat_is_carried_cm-1": {"50%": 67, "90%": 151}, "percent_of_heat_by_frequency_cm-1": {"0 to 50": 27, "50 to 100": 47, "100 to 150": 16, "150 to 200": 4, "200 to 250": 1, "250 to 300": 1, "over 300": 4}, "percent_of_heat_by_branch": {"1": 20, "2": 26, "3": 20, "4": 9, "5": 10, "6": 4, "7 to 36": 11}, "modes_that_carry_the_most_heat": [{"branch": 3, "at": "q = (1/9, 0, 0)", "equivalent_wavevectors": 6, "frequency_cm-1": 55, "speed_km_per_s": 6.3, "lifetime_ps": 14, "percent_of_heat": 4.3}, {"branch": 2, "at": "q = (1/9, 0, 0)", "equivalent_wavevectors": 6, "frequency_cm-1": 28, "speed_km_per_s": 3.3, "lifetime_ps": 39, "percent_of_heat": 3.3}, {"branch": 3, "at": "q = (0, 1/9, 1/3)", "equivalent_wavevectors": 6, "frequency_cm-1": 56, "speed_km_per_s": 6.0, "lifetime_ps": 15, "percent_of_heat": 3.3}, {"branch": 1, "at": "q = (1/9, 0, 1/3)", "equivalent_wavevectors": 6, "frequency_cm-1": 27, "speed_km_per_s": 3.2, "lifetime_ps": 46, "percent_of_heat": 2.9}, {"branch": 2, "at": "q = (1/9, 0, 1/3)", "equivalent_wavevectors": 6, "frequency_cm-1": 30, "speed_km_per_s": 4.0, "lifetime_ps": 27, "percent_of_heat": 2.6}, {"branch": 2, "at": "q = (0, 1/9, 1/3)", "equivalent_wavevectors": 6, "frequency_cm-1": 32, "speed_km_per_s": 4.0, "lifetime_ps": 20, "percent_of_heat": 1.9}, {"branch": 3, "at": "q = (1/9, 0, 1/3)", "equivalent_wavevectors": 6, "frequency_cm-1": 58, "speed_km_per_s": 5.6, "lifetime_ps": 9.3, "percent_of_heat": 1.8}, {"branch": 2, "at": "q = (1/9, 1/9, 1/3)", "equivalent_wavevectors": 12, "frequency_cm-1": 48, "speed_km_per_s": 3.4, "lifetime_ps": 16, "percent_of_heat": 1.7}], "heat_capacity_weighted_anharmonic_linewidth_percent_of_frequency": 1.7, "cubic_forces_at_classical_thermal_displacements_percent_of_harmonic": 15, "four_phonon_percent_of_heat_carrying_phonons_scattering": 10, "tunnelling_percent_of_conductivity": 5}, "ground_state": {"method": "r²SCAN", "program": "dft", "energy_above_hull_meV_per_atom": 18, "magnetic_order": "none"}, "notes_on_the_results": {"notes": ["The conductivity would be 11% higher without four-phonon scattering, and unchanged in the relaxation-time approximation.", "Our own correction for the longest sound waves, which phono3py's mesh samples poorly, gives 11% of the conductivity.", "Tunnelling isn't calculated again for the mean values without four-phonon scattering, with one isotope of each element and in grains, but is held at 0.26 W/(m K).", "By the fitted force constants, the lowest optical mode at Γ is 58 cm⁻¹, moving the atoms mostly perpendicular to c, with 47% of its kinetic energy on As, 40% on O (39% on O2) and 13% on Al; and the lowest mode of the waves that double the cell, at q = (0, 0, 3/2), is 34 cm⁻¹, moving the atoms mostly perpendicular to c, with 49% of its kinetic energy on As, 32% on O (31% on O2) and 12% on Al. Under 40 cm⁻¹ the fit can be off by tens of cm⁻¹, and can hide a weak instability.", "A separate calculation of its harmonic spectrum, by frozen waves, found no imaginary mode at its own wavevectors."]}, "run_times": {"this_property": ["Drawing of randomly displaced supercells: 2 s on 4 vCPUs (AMD EPYC).", "r²SCAN single point, 78 runs: from 12 s (36 atoms, 2×2×2 k-mesh) to 28 s (48 atoms, 2×2×2 k-mesh) on 4 vCPUs (AMD EPYC), summing to 26 min.", "r²SCAN single point, 44 runs (60 atoms): from 8 s (6 k-points) to 19 s (12 k-points) on 16 vCPUs (AMD EPYC), summing to 8.3 min.", "r²SCAN DFPT permittivity and Born charges with their ground state (12 atoms, 49 k-points, further k-points of its own for the field's response): 19 s on 4 vCPUs (AMD EPYC).", "phono3py and FourPhonon, phonon Boltzmann transport with three-phonon scattering and randomly sampled four-phonon processes, after a fit of force constants to given forces (12 atoms, 729 three-phonon q-points): 3.0 min on 16 vCPUs (AMD EPYC).", "Together these used 4.8 vCPU-hours."]}}